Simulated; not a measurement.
{"formula": "CdP4", "space_group": "P2_1/c", "property": "point defect", "of": {"defect": "As on P's site", "site": ["P", "4e", 0.2623, 0.2104, 0.7519]}, "method": {"name": "HSE06 supercell at one k-point, with the atoms held where r²SCAN left them after a search in PBEsol, and corrected for its size", "program": "VASP 6.6.1, with our DFT code for the band gap and the permittivities, and pydefect 0.10.1 for the correction"}, "notes": ["VASP then ran HSE06 on one of the defect's structures and on the perfect cell, with the atoms held. Those are the states that were stable in r²SCAN or might become so, and the hybrid hasn't tested any other charge. The valence-band top is the perfect cell's highest level, moved by r²SCAN's step from its k-point to the true top, and the gap of 1.0 eV is HSE06's by our DFT code.", "An electron that might trap itself beside it wasn't sought. Only the nearest neighbours are listed, so longer bonds may be left out."], "structure": {"cell": {"a": 5.289, "b": 5.176, "c": 7.66, "beta": 99.41}, "sites": [["Cd", "2a", 0, 0, 0], ["P", "4e", 0.2623, 0.2104, 0.7519], ["P", "4e", 0.3995, 0.602, 0.1003]], "relaxed_in": "r²SCAN", "starting_structure": "a measured one from the Crystallography Open Database"}, "values": {"host_band_gap_eV": 1.03, "stable_charges": [0], "transition_levels": []}, "ground_state": {"method": "r²SCAN", "program": "our DFT code", "energy_above_hull_meV_per_atom": 0, "magnetic_order": "none"}, "repeats": [{"of": "the study of a defect in HSE06", "report": ["Our DFT code repeated one HSE06 run for each charge that counts, on the structure that was picked from VASP's runs, with its own PAW files. Counting from the valence-band top, it has no level in the gap. VASP's values are in brackets. The gap, the step from the supercell's k-point to the true valence-band top and the permittivity weren't repeated. Our DFT code's orbitals weren't examined, so VASP's runs decide which states count.", "VASP finds no donor level, and the states that our DFT code repeated give none. VASP finds no acceptor level, and the states that our DFT code repeated give none."], "run_times": {"this_calculation": ["Our DFT code, HSE06 single point, 2 runs (50 atoms, 1 k-point): 33 to 34 s each on 16 vCPUs (AMD EPYC).", "Our DFT code, r²SCAN single point with band energies (10 atoms, 90 k-points, bands at 26 k-points): 13 s on 4 vCPUs (AMD EPYC).", "Together these used 19 vCPU-minutes."]}}], "notes_on_the_results": {"notes": ["Charges from +2 to −2 were calculated, in a supercell of 50 atoms whose images lie 10.0 Å apart. There, at one mean-value k-point, away from Γ, VASP relaxed 16 defect structures with PBEsol, and then, with r²SCAN, the best at each charge that the defect held. A relaxation stops, often at its first step in the second functional, once it is predicted to gain under 4 meV more in the first or 8 meV in the second, and that gain is counted. One that runs out of steps may have up to 50 meV left. The size correction (after Kumagai and Oba) uses a static permittivity of 16 to 26 by axis. Of two sites it is on the one that is lowest at a charge of 0, by 0.05 eV in PBEsol. Its other charges were started only there, and on another site its levels may differ.", "The defect is neutral at every Fermi level, with no level found in the gap. No positive state was found to be stable in the gap. No negative state was found to be stable in the gap.", "Counting from the valence-band top, the study from r²SCAN's energies, in the same gap, has no level in the gap.", "At a charge of 0, it has 2 P at 2.30 Å and 2 Cd at 2.70 to 2.80 Å, where P had 2 P at 2.18 Å and 2 Cd at 2.65 to 2.75 Å.", "The remaining notes are on the crystal's structure and ground state.", "At its size, the gap in r²SCAN is typically 20 to 40% too narrow, by our tests, and can be under half the real one."], "on_the_method": {"known_error": "This sort of defect wasn't checked systematically, but donors' levels deeper than 0.1 eV were 0.3 eV from measured ones on average, and anion vacancies' 0.5 eV."}}, "run_times": {"this_property": ["Our DFT code, r²SCAN single point (10 atoms, 48 k-points): 8 s on 4 vCPUs (AMD EPYC).", "Our DFT code, HSE06 single point with band energies (10 atoms, 72 k-points, bands at 5 k-points): 91 s on 16 vCPUs (AMD EPYC).", "Our DFT code, r²SCAN single point with band energies (10 atoms, 90 k-points, bands at 4 k-points): 10 s on 4 vCPUs (AMD EPYC).", "Our DFT code, r²SCAN DFPT Γ-point phonons, permittivity and Born charges with their ground state (10 atoms, 120 k-points, 486-point k-mesh for the density and further k-points of its own for the field's response): 78 s on 16 vCPUs (AMD EPYC).", "Our DFT code, r²SCAN DFPT Γ-point phonons with their ground state (10 atoms, 420 k-points): 64 s on 16 vCPUs (AMD EPYC).", "pydefect, finite-size charge corrections, 12 runs: 2 to 3 s each on 4 vCPUs, summing to 25 s.", "Its runs, timed or not, include those on the perfect crystal, and the semilocal search for the defect's structures."]}}